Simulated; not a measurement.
{"formula": "CaFe2O(BO3)2", "space_group": "R32", "property": "electronic permittivity and Born charges", "method": {"name": "HSE06 perturbation theory, with the ions held, on the structure from r²SCAN+U (U = 2.5 eV on Fe), in its magnetic order and averaged over that order's domains", "program": "dft", "known_error": "In our tests of HSE06 on 15 magnetic insulators, beside four in which it gave no value or didn't finish, the electronic permittivity was typically 6% from the measured one, and no crystal's mean error was much over 10%, except in two compounds of Eu, whose values were 20 and 51% too high."}, "notes": ["The indices and the reflectance, at normal incidence, hold well below the gap and above the vibrations, and the polarisability is by Clausius and Mossotti's relation. A single permittivity is a mean over directions, and the single index and the reflectance follow from the mean electronic permittivity. The principal indices are listed lowest first, and the birefringence is their spread.", "Tensors have x along a and y in the plane of a and b, and a Born tensor is that of the atom at its site's listed position, with a row for each direction of the field. An element's sites are numbered in the structure's order.", "The structure's stability wasn't tested in HSE06.", "The remaining notes are on the crystal's structure and ground state.", "In our tests on oxides, the gap in r²SCAN with a U missed measured ones by 0.5 eV on average, and was about as often too wide as too narrow.", "r²SCAN+U can choose the wrong magnetic order, or give one to a crystal that really has none."], "structure": {"cell": {"a": 4.927, "c": 24.367}, "sites": [["Ca", "3a", 0, 0, 0], ["Fe", "6c", 0, 0, 0.4271], ["B", "6c", 0, 0, 0.2702], ["O", "3b", 0, 0, 0.5], ["O", "18f", 0.0145, 0.7289, 0.2716]], "relaxed_in": "r²SCAN+U (U = 2.5 eV on Fe)", "starting_structure": "a calculated one from the Alexandria database"}, "values": {"electronic_permittivity": 2.91, "refractive_index": 1.71, "principal_refractive_indices": [1.678, 1.678, 1.764], "birefringence": 0.086, "reflectance_below_the_gap": 0.068, "electronic_polarisability_Å3_per_formula_unit": 15.9, "electronic_permittivity_tensor": [[2.81, 0, 0], [0, 2.81, 0], [0, 0, 3.11]], "born_charges_e": [{"site": "Ca", "mean": 2.62, "tensor": [[2.34, 0, 0], [0, 2.34, 0], [0, 0, 3.16]]}, {"site": "Fe", "mean": 2.94, "tensor": [[2.74, -0.24, 0], [0.24, 2.74, 0], [0, 0, 3.34]]}, {"site": "B", "mean": 2.29, "tensor": [[3.13, -0.58, 0], [0.58, 3.13, 0], [0, 0, 0.61]]}, {"site": "O1", "mean": -1.7, "tensor": [[-0.81, 0, 0], [0, -0.81, 0], [0, 0, -3.47]]}, {"site": "O2", "mean": -1.9, "tensor": [[-2.38, 0.78, 0.4], [0.56, -2.05, 0.05], [0.61, 0.11, -1.26]]}]}, "ground_state": {"method": "r²SCAN+U", "program": "dft", "energy_above_hull_meV_per_atom": 73, "magnetic_order": "antiferromagnetic"}, "run_times": {"this_property": ["HSE06 single point (24 atoms, 9 k-points, spin-polarised): 28 s on 16 vCPUs (AMD EPYC).", "HSE06 DFPT permittivity and Born charges with their ground state (24 atoms, 9 k-points, further k-points of its own for the field's response, spin-polarised): 2.2 min on 32 vCPUs (AMD EPYC).", "Together these used 78 vCPU-minutes."]}}